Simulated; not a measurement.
{"material": "amorphous SiO₂/largely crystalline HfO₂ with an oxide layer of 75% Tc and 25% Nb", "family": "dipole layers between amorphous silica and largely crystalline hafnia", "design": {"dopant": "Nb", "codopant": "Tc", "share": 75}, "added_cations_1e14_per_cm2": {"Nb": 1.81, "Tc": 5.44}, "method": "Learned potentials made this structure. NEP89 quenched the two films, and PET-MAD relaxed them, and then, with every mass set to 25 u, melted the middle of the stack at 5000 K, held it at 3200 K for 4.5 ps, cooled it to 1400 K in 9 ps and then to 100 K, and relaxed it. r²SCAN at 500 eV (PAW, Γ point, dipole correction) then relaxed it for up to 12 steps, towards 0.12 eV/Å. Atoms tagged 0 stayed where the potentials put them, and those tagged 2 moved as one body. The undoped stacks' and crystalline oxides' values were calculated beforehand in the DFT code, with the same PAW files. A threshold shift is the vacuum step of a blank, which is the same stack with a layer of HfO₂, less this stack's. In trials with Tc alone, no chain of bonds joined the silica to the hafnia in 8 of 11 cells. The shift of such a cell is that of two separate faces with the oxide between them, and not of a bonded gate stack.", "check_against_measurements": "This method missed its check: for six elements, differences between mean shifts were 0.32 V off, where 0.25 was allowed and predicting no change gives 0.44. That supports a large change's direction, and not its size. The other quantities are unchecked. No measured shift was compared for Nb. No measured shift was compared for Tc.", "limits": "There is no silicon channel, gate metal or fixed charge, and the layer was put at the interface by hand. The potentials have no explicit long-range electrostatics. PET-MAD's energies favour large dipoles more than r²SCAN's do, so it probably exaggerates differences between layers. The slab's free faces can set its gap. The melt's height is fixed by an assumed volume for each oxide, which the added thickness mostly repeats.", "note": "This is one small glass. Its step scatters from glass to glass by 0.6 to 1.2 V, depending on the layer, so only the mean of many is a prediction. A state's shares are as the DFT code divides it among the atoms, and another division would give other shares.", "zero_of_the_shifts": "The blank only adds HfO₂ to HfO₂, which should shift nothing, yet its vacuum step lies 0.26 ± 0.05 V from that of the stack with no layer, for an unknown cause. So the zero of these shifts is unsure by about that much, and those from the blank were mostly more negative than the measured ones.", "r2SCAN": {"vacuum_step_hafnia_less_silica_eV": -2.36, "slab_gap_eV": 1.629, "highest_filled_state_shares": {"Si": 0.0, "O": 0.94, "Hf": 0.06, "Tc": 0.0, "Nb": 0.0}, "lowest_empty_state_shares": {"Si": 0.0, "O": 0.48, "Hf": 0.02, "Tc": 0.48, "Nb": 0.01}, "threshold_shift_V": 0.519, "largest_force_left_eV_per_angstrom": 0.393, "dopants": {"Nb": {"effective_coordination_number": 4.45, "oxygen_bond_angstrom": 1.929, "share_of_its_oxygens_on_Si": 0.0, "share_of_its_oxygens_on_Hf": 0.8}, "Tc": {"effective_coordination_number": 3.81, "oxygen_bond_angstrom": 1.712, "share_of_its_oxygens_on_Si": 0.0, "share_of_its_oxygens_on_Hf": 0.38}}, "Si_O_Si_bridges": 48, "oxygens_on_one_Si": 0, "O_O_bonds": 0}, "structure_from_the_learned_potentials": {"cell_angstrom": [10.5, 10.5, 32.0], "elements": "Si O O O O Si Si O O O Si O Si O O Si Si O Si Si O O O O O O O Si O O Si O O O O O O O Si O Si Si O O Si O Si O O O O Si O O O O Si O O O Si O O Si O O Si O O Si Si Si O O O O Hf O O Hf Hf O O O O O Hf O O O O O Hf O O O Hf O O O O O O Hf O O Hf Hf Hf O O O O O Hf O O Hf Hf Hf O O Hf O O Hf O O O O Hf Hf O O Hf O Hf O Hf Hf O Hf Hf O O Tc O O O Tc O O O O O O Nb O O O O O O O O Tc O Tc O Nb O O Tc O O O O Tc", "tags": "1111101001001000110101010100110100111100100110101001001000011110010110111121112112111211121211222122111121221212211111122222212121221122221222221111111111111111111111111111111111", "positions_angstrom": [[8.429, 2.891, 12.609], [6.817, 7.883, 12.24], [2.018, 8.279, 11.274], [8.583, 9.673, 12.731], [8.6, 4.391, 13.172], [1.683, 9.349, 6.014], [9.224, 6.772, 9.728], [3.358, 4.165, 8.61], [4.925, 0.256, 5.771], [8.76, 8.072, 10.583], [9.61, 0.079, 6.198], [5.833, 0.377, 8.238], [3.255, 1.933, 11.538], [0.012, 7.313, 8.89], [5.95, 8.423, 5.442], [5.747, 9.278, 8.508], [8.086, 1.832, 10.068], [2.263, 3.134, 12.007], [7.364, 8.308, 6.286], [6.014, 1.372, 12.076], [2.105, 6.207, 7.857], [0.534, 4.973, 12.773], [8.967, 1.576, 6.02], [9.559, 1.749, 12.956], [4.511, 8.769, 7.563], [5.62, 8.98, 10.074], [7.072, 8.589, 7.869], [4.584, 9.181, 5.968], [9.089, 0.652, 10.595], [2.835, 0.392, 11.832], [1.116, 0.447, 8.319], [4.646, 2.182, 12.289], [8.209, 4.13, 6.71], [3.106, 8.949, 5.291], [9.195, 7.013, 13.013], [2.886, 5.862, 12.335], [6.576, 1.452, 10.543], [5.759, 10.305, 12.385], [8.014, 2.541, 6.942], [8.266, 6.064, 8.611], [8.392, 8.162, 12.179], [0.682, 6.831, 7.485], [0.907, 7.991, 6.407], [0.473, 10.128, 12.232], [5.648, 8.845, 11.702], [1.533, 2.036, 8.304], [9.55, 0.334, 12.141], [8.243, 2.182, 8.514], [1.581, 4.988, 10.279], [2.145, 10.183, 7.326], [6.48, 2.259, 6.534], [1.713, 9.868, 11.263], [10.131, 0.107, 7.756], [10.202, 5.732, 6.829], [7.056, 2.144, 13.046], [7.892, 6.78, 6.117], [8.597, 5.654, 7.061], [3.987, 2.076, 7.344], [8.492, 9.428, 5.878], [9.438, 5.63, 10.852], [1.837, 4.699, 11.874], [3.615, 6.574, 9.965], [8.464, 3.11, 10.989], [5.31, 1.259, 6.975], [0.48, 10.253, 5.32], [3.527, 1.97, 9.951], [3.064, 2.584, 8.542], [1.318, 10.324, 9.773], [4.348, 8.039, 12.16], [2.675, 5.5, 9.177], [3.216, 7.182, 11.44], [9.548, 5.52, 12.468], [3.703, 0.273, 19.34], [10.374, 4.403, 19.16], [1.986, 9.225, 24.896], [9.982, 8.253, 20.168], [5.656, 10.321, 19.164], [1.473, 1.305, 15.03], [8.984, 9.225, 24.894], [5.456, 1.492, 22.584], [1.948, 6.832, 22.416], [3.736, 8.899, 26.708], [1.942, 5.165, 20.932], [8.996, 5.328, 21.193], [0.033, 0.221, 23.054], [1.981, 1.253, 24.694], [3.551, 9.41, 21.248], [1.566, 2.687, 20.333], [3.839, 5.402, 22.928], [5.485, 3.974, 24.894], [6.496, 1.418, 18.306], [8.986, 3.977, 24.897], [5.529, 6.775, 22.694], [1.824, 2.707, 17.645], [3.734, 1.206, 26.648], [0.234, 6.458, 26.659], [3.736, 10.338, 25.178], [2.185, 10.334, 17.278], [7.235, 6.457, 26.654], [1.986, 3.977, 24.893], [7.258, 7.581, 21.82], [7.288, 2.504, 22.929], [3.676, 0.125, 23.035], [3.974, 4.231, 21.234], [0.237, 3.647, 26.707], [2.251, 7.983, 20.883], [5.484, 7.753, 26.284], [0.234, 10.34, 25.178], [1.879, 1.034, 19.169], [7.233, 3.648, 26.709], [0.204, 7.817, 22.668], [0.234, 8.901, 26.707], [8.982, 1.254, 24.697], [5.605, 5.692, 20.938], [0.163, 4.002, 21.426], [5.624, 3.037, 21.136], [3.947, 7.966, 22.705], [7.381, 3.957, 21.542], [9.091, 6.774, 22.618], [8.984, 7.754, 26.285], [8.986, 6.505, 24.7], [3.736, 6.457, 26.656], [5.484, 2.502, 26.284], [5.482, 1.252, 24.698], [0.234, 1.207, 26.65], [1.891, 1.414, 22.613], [7.233, 8.898, 26.708], [1.91, 0.174, 21.048], [5.482, 6.5, 24.7], [6.941, 3.101, 16.004], [8.985, 2.502, 26.283], [1.984, 7.754, 26.288], [2.583, 3.782, 14.928], [7.18, 5.306, 23.102], [0.235, 5.092, 25.185], [5.486, 9.224, 24.892], [3.736, 5.091, 25.183], [7.235, 1.206, 26.655], [6.529, 7.275, 19.79], [7.235, 5.089, 25.182], [1.983, 6.505, 24.703], [1.985, 2.502, 26.28], [7.236, 10.34, 25.181], [3.734, 3.648, 26.708], [3.781, 4.259, 19.227], [5.007, 6.402, 16.469], [8.477, 6.624, 18.921], [7.361, 9.139, 19.36], [8.762, 0.147, 20.876], [9.303, 9.549, 19.367], [5.486, 0.178, 21.138], [5.974, 6.588, 18.004], [7.344, 0.088, 23.095], [0.266, 5.345, 23.012], [1.784, 5.643, 17.621], [4.959, 8.419, 19.982], [1.99, 4.411, 18.788], [8.749, 4.972, 16.875], [9.06, 2.365, 17.609], [4.12, 1.378, 16.055], [7.456, 4.118, 19.235], [7.816, 0.511, 15.946], [3.472, 9.541, 14.852], [0.408, 2.705, 22.86], [3.562, 2.618, 22.43], [1.487, 2.826, 15.747], [10.479, 3.504, 15.495], [7.578, 1.854, 16.923], [5.044, 9.608, 17.25], [8.878, 1.111, 22.526], [3.616, 7.362, 16.538], [8.998, 2.735, 21.21], [8.79, 4.968, 18.532], [5.924, 6.861, 15.135], [9.248, 9.097, 17.746], [4.577, 4.782, 16.328], [0.044, 0.309, 19.066], [3.67, 10.278, 16.337]]}, "structure_after_r2SCAN": {"cell_angstrom": [10.5, 10.5, 32.0], "elements": "Si O O O O Si Si O O O Si O Si O O Si Si O Si Si O O O O O O O Si O O Si O O O O O O O Si O Si Si O O Si O Si O O O O Si O O O O Si O O O Si O O Si O O Si O O Si Si Si O O O O Hf O O Hf Hf O O O O O Hf O O O O O Hf O O O Hf O O O O O O Hf O O Hf Hf Hf O O O O O Hf O O Hf Hf Hf O O Hf O O Hf O O O O Hf Hf O O Hf O Hf O Hf Hf O Hf Hf O O Tc O O O Tc O O O O O O Nb O O O O O O O O Tc O Tc O Nb O O Tc O O O O Tc", "tags": "1111101001001000110101010100110100111100100110101001001000011110010110111121112112111211121211222122111121221212211111122222212121221122221222221111111111111111111111111111111111", "positions_angstrom": [[8.422, 2.888, 12.602], [6.807, 7.882, 12.249], [2.019, 8.289, 11.268], [8.575, 9.661, 12.742], [8.595, 4.383, 13.178], [1.683, 9.349, 6.014], [9.221, 6.774, 9.726], [3.358, 4.165, 8.61], [4.925, 0.256, 5.771], [8.751, 8.067, 10.589], [9.61, 0.079, 6.198], [5.833, 0.377, 8.238], [3.246, 1.94, 11.532], [0.012, 7.313, 8.89], [5.95, 8.423, 5.442], [5.747, 9.278, 8.508], [8.075, 1.834, 10.065], [2.256, 3.148, 11.986], [7.364, 8.308, 6.286], [6.001, 1.38, 12.072], [2.105, 6.207, 7.857], [0.522, 4.964, 12.764], [8.967, 1.576, 6.02], [9.542, 1.739, 12.957], [4.511, 8.769, 7.563], [5.62, 8.977, 10.074], [7.072, 8.589, 7.869], [4.584, 9.181, 5.968], [9.062, 0.644, 10.599], [2.808, 0.409, 11.847], [1.116, 0.447, 8.319], [4.632, 2.189, 12.294], [8.209, 4.13, 6.71], [3.106, 8.949, 5.291], [9.182, 7.005, 13.019], [2.864, 5.871, 12.329], [6.56, 1.477, 10.543], [5.749, 10.311, 12.379], [8.014, 2.541, 6.942], [8.266, 6.064, 8.611], [8.383, 8.155, 12.182], [0.682, 6.831, 7.485], [0.907, 7.991, 6.407], [0.453, 10.118, 12.224], [5.645, 8.848, 11.699], [1.533, 2.036, 8.304], [9.53, 0.323, 12.139], [8.243, 2.182, 8.514], [1.562, 5.004, 10.266], [2.145, 10.183, 7.326], [6.48, 2.259, 6.534], [1.7, 9.876, 11.26], [10.131, 0.107, 7.756], [10.202, 5.732, 6.829], [7.042, 2.158, 13.043], [7.892, 6.78, 6.117], [8.597, 5.654, 7.061], [3.987, 2.076, 7.344], [8.492, 9.428, 5.878], [9.428, 5.63, 10.853], [1.821, 4.708, 11.856], [3.615, 6.569, 9.97], [8.468, 3.107, 10.987], [5.31, 1.259, 6.975], [0.48, 10.253, 5.32], [3.53, 1.965, 9.949], [3.064, 2.584, 8.542], [1.312, 10.332, 9.775], [4.346, 8.038, 12.154], [2.675, 5.5, 9.177], [3.209, 7.188, 11.435], [9.535, 5.515, 12.466], [3.799, -0.154, 19.362], [10.42, 3.935, 19.182], [1.992, 8.716, 24.883], [10.178, 8.053, 19.55], [5.777, 9.875, 19.171], [1.176, 0.961, 15.178], [8.991, 8.716, 24.881], [5.446, 1.015, 22.572], [1.927, 6.379, 22.361], [3.743, 8.39, 26.695], [1.902, 4.781, 20.935], [8.994, 4.81, 21.158], [0.044, -0.297, 23.032], [1.988, 0.743, 24.681], [3.562, 8.936, 21.181], [1.806, 2.329, 20.423], [3.838, 4.884, 22.922], [5.492, 3.464, 24.881], [6.667, 0.961, 18.352], [8.992, 3.468, 24.884], [5.505, 6.264, 22.679], [1.884, 2.418, 17.651], [3.741, 0.697, 26.635], [0.241, 5.949, 26.646], [3.743, 9.829, 25.165], [2.3, 10.034, 17.284], [7.242, 5.948, 26.641], [1.993, 3.468, 24.88], [7.246, 7.083, 21.849], [7.281, 2.024, 22.913], [3.673, -0.388, 23.006], [3.931, 3.712, 21.234], [0.244, 3.138, 26.694], [2.232, 7.538, 20.847], [5.491, 7.243, 26.271], [0.241, 9.831, 25.166], [2.039, 0.706, 19.14], [7.24, 3.138, 26.696], [0.133, 7.297, 22.507], [0.241, 8.391, 26.694], [8.989, 0.744, 24.684], [5.627, 5.177, 20.946], [0.181, 3.517, 21.428], [5.594, 2.545, 21.119], [3.94, 7.466, 22.654], [7.348, 3.467, 21.509], [9.04, 6.237, 22.607], [8.991, 7.244, 26.272], [8.993, 5.995, 24.687], [3.743, 5.948, 26.643], [5.491, 1.992, 26.271], [5.489, 0.743, 24.685], [0.241, 0.698, 26.638], [1.924, 0.919, 22.588], [7.24, 8.389, 26.696], [1.937, -0.254, 20.981], [5.489, 5.991, 24.688], [6.736, 3.005, 16.326], [8.992, 1.992, 26.27], [1.991, 7.245, 26.275], [2.66, 3.213, 14.86], [7.197, 4.794, 23.091], [0.242, 4.583, 25.172], [5.493, 8.714, 24.879], [3.743, 4.581, 25.17], [7.242, 0.697, 26.642], [6.542, 6.845, 19.784], [7.242, 4.58, 25.169], [1.99, 5.995, 24.69], [1.992, 1.993, 26.267], [7.243, 9.831, 25.168], [3.742, 3.139, 26.695], [3.807, 3.991, 19.238], [4.94, 6.008, 16.557], [8.548, 6.243, 19.048], [7.382, 8.63, 19.377], [8.768, -0.279, 20.789], [9.349, 9.454, 19.211], [5.552, -0.292, 21.151], [6.061, 6.085, 17.997], [7.431, -0.401, 23.067], [0.245, 4.824, 23.017], [1.752, 5.408, 17.699], [4.951, 7.956, 19.936], [2.024, 4.128, 18.788], [8.813, 4.648, 16.96], [9.094, 1.949, 17.285], [4.174, 1.036, 15.961], [7.529, 3.666, 19.208], [7.44, 0.475, 15.574], [3.529, 9.143, 14.864], [0.374, 2.158, 22.821], [3.592, 2.123, 22.51], [1.443, 2.511, 15.759], [10.568, 3.431, 15.515], [7.488, 1.586, 16.832], [5.156, 9.308, 17.219], [8.918, 0.66, 22.542], [3.674, 7.105, 16.758], [8.996, 2.242, 21.201], [8.848, 4.608, 18.609], [5.778, 6.373, 15.153], [8.846, 9.441, 17.608], [4.288, 4.461, 16.459], [0.128, 0.186, 19.002], [3.767, 9.938, 16.308]]}, "run_times": ["melt and quench of 2 cells with the learned potential PET-MAD, 64 runs (178 atoms): 2,289 to 5,426 s each on 4 vCPUs (AMD EPYC, Intel Xeon).", "r²SCAN relaxation, 127 runs (178 atoms): 216 to 880 s each on 16 vCPUs (AMD EPYC, Intel Xeon).", "HSE06 single point, 4 runs (178 atoms): 954 to 1,669 s each on 16 vCPUs (AMD EPYC, Intel Xeon)."]}